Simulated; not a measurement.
{"formula": "C18H14Cl2N2O2", "space_group": "P-1", "property": "effective masses", "method": {"name": "r²SCAN+rVV10 without spin–orbit coupling or phonons, as the bare bands' conductivity masses, averaged over each edge's carriers at 300 K", "program": "The DFT code and BoltzTraP2 26.3.1"}, "notes": ["A carrier's mass is the harmonic mean over directions.", "The distance to the next band is the least at one k-point, among the states within 0.1 eV of the edge.", "A density-of-states mass gives the effective density of states at 300 K, and can lie under the conductivity mass where a band isn't parabolic.", "Coordinates of k are in the reciprocal axes of the conventional cell.", "The remaining notes are on the crystal's structure and ground state.", "In a crystal of molecules, the gap in r²SCAN+rVV10 was typically 35 to 45% narrower than by G₀W₀ in our tests."], "caution": "The crystal's structure or ground state is in some doubt; see the notes after the results.", "structure": {"cell": {"a": 6.685, "b": 9.247, "c": 13.482, "alpha": 104.36, "beta": 101.68, "gamma": 97.42}, "sites": [["C", "2i", 0.0235, 0.259, 0.1677], ["C", "2i", 0.0378, 0.9912, 0.1319], ["C", "2i", 0.0674, 0.8903, 0.8427], ["C", "2i", 0.0945, 0.6158, 0.8172], ["C", "2i", 0.1192, 0.5399, 0.8955], ["C", "2i", 0.247, 0.7394, 0.3333], ["C", "2i", 0.2266, 0.8904, 0.3605], ["C", "2i", 0.2243, 0.2872, 0.153], ["C", "2i", 0.1857, 0.5707, 0.732], ["C", "2i", 0.2713, 0.6657, 0.4116], ["C", "2i", 0.2375, 0.0231, 0.1182], ["C", "2i", 0.2326, 0.4243, 0.8919], ["C", "2i", 0.2512, 0.8956, 0.5321], ["C", "2i", 0.27, 0.7434, 0.5142], ["C", "2i", 0.3329, 0.1703, 0.1287], ["C", "2i", 0.2897, 0.4479, 0.7253], ["C", "2i", 0.3147, 0.665, 0.5989], ["C", "2i", 0.3157, 0.3775, 0.8053], ["H", "2i", 0.0348, 0.1249, 0.878], ["H", "2i", 0.0338, 0.6871, 0.6295], ["H", "2i", 0.0539, 0.5794, 0.9623], ["H", "2i", 0.2444, 0.6814, 0.2526], ["H", "2i", 0.2085, 0.954, 0.3028], ["H", "2i", 0.1972, 0.1723, 0.4616], ["H", "2i", 0.2246, 0.9153, 0.8341], ["H", "2i", 0.2946, 0.5491, 0.3949], ["H", "2i", 0.2993, 0.4026, 0.1624], ["H", "2i", 0.3135, 0.3062, 0.4316], ["H", "2i", 0.2567, 0.372, 0.956], ["H", "2i", 0.3467, 0.4071, 0.656], ["H", "2i", 0.401, 0.2851, 0.7993], ["H", "2i", 0.4887, 0.1937, 0.1178], ["O", "2i", 0.1855, 0.272, 0.4509], ["O", "2i", 0.4823, 0.6219, 0.6149], ["N", "2i", 0.167, 0.6452, 0.6518], ["N", "2i", 0.2304, 0.9681, 0.4589], ["Cl", "2i", 0.2672, 0.0053, 0.659], ["Cl", "2i", 0.3692, 0.8742, 0.0859]], "relaxed_in": "r²SCAN+rVV10", "starting_structure": "a measured one from the Crystallography Open Database"}, "values": {"electron_mass_mₑ": 9.2, "electron_masses_by_direction_mₑ": {"at 8° from a": 5.6, "at 3° from the normal to the ac plane": 10, "at 19° from c": 22}, "electron_density_of_states_mass_mₑ": 5.3, "effective_density_of_conduction_states_at_300_K_per_cm3": 3.1e+20, "conduction_bottom_at": "zone-boundary point k = (0.5, −0.5, 0)", "distance_to_the_next_conduction_band_eV": 0.06, "hole_mass_mₑ": 12, "hole_masses_by_direction_mₑ": {"at 32° from [1−11]": 7.2, "at 13° from [10−1]": 13, "at 21° from the normal to the ac plane": 23}, "hole_density_of_states_mass_mₑ": 8.2, "effective_density_of_valence_states_at_300_K_per_cm3": 5.9e+20, "valence_top_at": "near k = (0.39, 0.14, −0.32)", "distance_to_the_next_valence_band_eV": 0.01}, "ground_state": {"method": "r²SCAN+rVV10", "program": "dft", "energy_above_hull_meV_per_atom": 266, "magnetic_order": "none"}, "notes_on_the_results": {"notes": ["The remaining notes are on the crystal's structure and ground state.", "The crystal's relaxation moved far from the starting structure.", "Its volume ends 9% smaller than in the measured structure from which it began. The calculation leaves out thermal and zero-point expansion."], "on_the_method": {"known_error": "We have no test on crystals of molecules or on bands as narrow as its electrons' and holes', whose masses depend strongly on the functional, and whose real carriers often hop as small polarons."}}, "run_times": {"this_property": ["r²SCAN+rVV10 single point with band energies, 6 runs (76 atoms, 16 k-points): from 17 s (bands at 1 k-point) to 3.9 min (bands at 320 k-points) on 16 vCPUs (Intel Xeon), summing to 11 min.", "BoltzTraP2, band interpolation and Boltzmann transport (76 atoms, 9 bands, 276 irreducible k-points): 3 s on 4 vCPUs (AMD EPYC).", "Together these used 2.9 vCPU-hours."]}}